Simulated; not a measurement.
{"formula": "CsGdZnTe3", "space_group": "Cmcm", "property": "relaxed structure and ground state", "method": {"name": "PBE", "program": "VASP 6.6.1", "in_general": "The crystal is relaxed with density functional theory in VASP, a plane-wave PAW code, using PBE, a GGA functional, with spin. DFT starts from a learned potential's guess (PET-MAD or PET-OMat) where that lies near the starting structure, and from the starting structure too where the guess goes far. A few collinear magnetic orders are tried wherever a moment survives, and the relaxation keeps the starting symmetry unless such an order lowers it. All this is at 0 K, for perfectly ordered crystals, without zero-point energy, spin–orbit coupling, a Hubbard U or long-range dispersion forces. VASP gives the energies, forces and stresses, and our own optimiser moves the atoms and the cell, with the stress corrected for the finite cutoff.", "caveats": ["Spin–orbit coupling, which is left out, may narrow this gap. In our tests on 257 tellurides, pooled over methods from PBE and r²SCAN to hybrids and G₀W₀, it took 0.2 eV off the gap in the median, and up to 0.6."]}, "structure": {"cell": {"a": 4.474, "b": 17.351, "c": 11.853}, "sites": [["Cs", "4c", 0, 0.2527, 0.25], ["Gd", "4a", 0, 0, 0], ["Zn", "4c", 0, 0.5352, 0.25], ["Te", "4c", 0, 0.94, 0.25], ["Te", "8f", 0, 0.3814, 0.5614]], "relaxed_in": "PBE", "starting_structure": "a measured one from the Crystallography Open Database", "before_relaxation": {"space_group": "Cmcm", "cell": {"a": 4.416, "b": 16.715, "c": 11.699}, "sites": [["Cs", "4c", 0, 0.2562, 0.25], ["Gd", "4a", 0, 0, 0], ["Zn", "4c", 0, 0.54, 0.25], ["Te", "4c", 0, 0.9411, 0.25], ["Te", "8f", 0, 0.3762, 0.5584]]}}, "values": {"volume_Å3_per_atom": 38.34, "density_g_per_cm3": 5.33, "formation_energy_eV_per_atom": -1.126, "band_gap_eV": 0.9, "least_direct_gap_eV": 0.9, "magnetic_order": "antiferromagnetic", "net_spin_moment_μB_per_formula_unit": 0.0, "largest_atomic_spin_moment_μB": 6.9}, "measured": ["Measured at 153 K: a = 4.416 Å, b = 16.715 Å and c = 11.699 Å (Yao et al., Inorganic Chemistry, 2004; COD 4312032). The relaxed volume is 6.5% larger. In the measured cell, the relaxed fractional coordinates put every atom within 0.10 Å of its measured place."], "notes_on_the_results": {"notes": ["Relaxed CsGdZnTe₃: space group Cmcm, 12 atoms in the primitive cell, 38.34 Å³ per atom, 5.33 g/cm³", "Neighbours: Cs has 8 Te (4 at 3.93, 2 at 3.95 and 2 at 4.31 Å). Gd has 6 Te (4 at 3.13 and 2 at 3.14 Å) [GdTe₆ octahedron]. Zn has 4 Te (2 at 2.66 and 2 at 2.78 Å) [ZnTe₄ tetrahedron, angles 107 to 114°]. Te1 has 2 Zn at 2.78 Å (107° apart), 2 Gd at 3.14 Å and 2 Cs at 3.95 Å. Te2 has 1 Zn at 2.66 Å, 2 Gd at 3.13 Å and 3 Cs (2 at 3.93 and 1 at 4.31 Å). The shortest Gd–Zn distance is 3.76 Å.", "Formation energy: −1.126 eV per atom, from bcc Cs (space group Im-3m), hcp Gd (space group P6_3/mmc, antiferromagnetic in PBE, unlike the real metal), hcp Zn (space group P6_3/mmc) and trigonal Te (space group P3_121).", "Magnetism: antiferromagnetic, with no net moment. Spins are opposed in all of the Gd–Gd pairs at 4.47 Å and in all at 5.93 Å. The spins form alternating (112) layers, 3.5 Å apart. The pairs that Te bridges at over 140° are Gd–Te–Gd at 5.93 Å (141°), all opposed. The moments within atomic spheres, whose radii are about 0.4 of each atom's shortest bond and so grow with it, are Gd ±6.90 μB.", "This is the lowest state found from nine collinear starts. On the structure relaxed from parallel spins, rougher runs with fewer k-points give the states these energies in meV per Gd, by the share of Gd–Gd pairs that are opposed: this order (all at 4.47 Å, all at 5.92 Å and half at 8.94 Å), −6.7; all at 4.47 Å, half at 5.92 Å and half at 8.94 Å, −5.7; all at 4.47 Å, none at 5.92 Å and half at 8.94 Å, −4.6; none at 4.47 Å, all at 5.92 Å and all at 8.94 Å, −2.1; parallel, 0. With each relaxed and with the full k-points, this state lies 5.4 meV per Gd below parallel spins. The list leaves out further states, from −1.9 up.", "Band gap (PBE): 0.90 eV, direct. That is in the zone of the magnetic cell, which is twice as large as the crystal's primitive cell and folds its bands. Spin–orbit coupling, which is left out, may narrow this gap. In our tests on 257 tellurides, pooled over methods from PBE and r²SCAN to hybrids and G₀W₀, it took 0.2 eV off the gap in the median, and up to 0.6."]}, "run_times": {"this_calculation": ["VASP, PBE single point, 6 runs (12 atoms, spin-polarised): from 1.9 min (24 k-points, light settings) to 7.2 min (80 k-points) on 16 vCPUs, summing to 18 min.", "VASP, PBE single point, 7 runs (24 atoms, 12 k-points, spin-polarised, light settings): 3.5 to 7.2 min each on 32 vCPUs, summing to 35 min.", "The learned potential PET-OMat, finite-difference Hessian to precondition DFT's relaxation, 4 runs: from 8 s (12 atoms) to 9 s (24 atoms) on 4 vCPUs, summing to 34 s.", "VASP, PBE relaxation, 3 runs (12 atoms, spin-polarised): from 13 min (24 k-points, 4 steps) to 28 min (81 k-points, 3 steps) on 16 vCPUs, summing to 59 min.", "VASP, PBE relaxation (24 atoms, 40 k-points, spin-polarised, 6 steps): 60 min on 32 vCPUs (Intel Xeon).", "VASP, PBE single point with band energies (24 atoms, 40 k-points, bands at 114 k-points, spin-polarised): 77 min on 32 vCPUs (AMD EPYC).", "Together these used 112 vCPU-hours."]}}